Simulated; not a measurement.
{"formula": "Pb2GeBr6", "space_group": "P-31m", "property": "refractive index and optical absorption", "method": {"name": "r²SCAN with spin–orbit coupling, by independent particles, with the shift that would give HSE06's gap without the coupling, and without excitons, local fields or phonons", "program": "dft", "known_error": "In our tests it missed 15 measured gaps of compounds of Tl, Pb or Bi by 0.4 eV on average, mostly too low, and eight refractive indices were 4% too high."}, "notes": ["Each transition is smeared by 0.1 eV, which limits how well an onset is placed.", "Local fields would lower the index and the absorption most for light polarised perpendicular to its layers. In our tests on four layered semiconductors, that index less the one within the layers was 0.2 to 0.6 too high, so a large birefringence may be half the real one, and a small one many times too small or of the wrong sign.", "In our tests on five halides of Tl or Pb, HSE06's gap with the coupling was 0.4 to 1.0 eV narrower than the measured one.", "The remaining notes are on the crystal's structure and ground state.", "Without spin–orbit coupling, the gap in r²SCAN+rVV10 of a halide of Tl or Pb is typically about 10% too narrow.", "With spin–orbit coupling a gap in r²SCAN+rVV10 is usually too narrow, so it needn't be nearer the real one than the gap without."], "values": {"refractive_index_at_long_wavelengths": 2.31, "electronic_permittivity": 5.32, "refractive_index_at_589_nm": 2.47, "refractive_index_at_589_nm_by_polarisation": {"across c": 2.51, "along c": 2.38}, "birefringence_at_long_wavelengths": 0.096, "birefringence_at_589_nm": 0.122, "abbe_number": null, "onset_of_direct_absorption_at_1_per_μm_eV": 2.98, "onset_above_band_gap_eV": 0.37, "onset_of_direct_absorption_at_10_per_μm_eV": 3.51, "direct_absorption_at_589_nm_per_μm": 0, "efficiency_of_an_ideal_solar_cell_0.5_μm_thick_by_direct_absorption_percent": 5.6}, "structure": {"cell": {"a": 7.37, "c": 6.366}, "sites": [["Pb", "2c", "1/3", "2/3", 0], ["Ge", "1a", 0, 0, 0], ["Br", "6k", 0.3118, 0, 0.2603]], "relaxed_in": "r²SCAN+rVV10", "starting_structure": "a calculated one from the Alexandria database"}, "ground_state": {"method": "r²SCAN+rVV10", "program": "dft", "energy_above_hull_meV_per_atom": 40, "magnetic_order": "none"}, "notes_on_the_results": {"notes": ["Every transition is moved up by 0.45 eV, which without the coupling would make the least direct gap 2.96 eV, as in HSE06. The coupling narrows r²SCAN's least direct gap by 0.35 eV, to 2.16 eV, which the shift makes 2.62 eV. It narrows r²SCAN's band gap by 0.35 eV, and the same change turns the 2.96 eV in HSE06 into 2.62 eV.", "Direct absorption that is under 1 per μm, but can still matter in a thick piece, begins at the least direct gap of 2.62 eV.", "The polarisations' onsets lie close together: their spread, from where one reaches 1 per μm to where all do, is 0.03 eV.", "Up to 10 eV, the mean ε₂, smoothed by 0.1 eV, has peaks of 8.8 at 4.6 eV and 9.9 at 5.9 eV.", "The mean index rises by 0.1468 from 656 to 486 nm, for an Abbe number of 10.0, which doesn't count, since the crystal absorbs at or near those wavelengths.", "Sunlight (AM1.5G) offers 4.9 mA/cm² above the band gap of 2.62 eV, of which a film 500 nm thick on a mirror, with no reflection at its front, absorbs 2.6. With only the radiative loss of a perfect absorber with that gap, a film's efficiency would be 5.6%.", "Without the coupling, by the same functional and shift, absorption would reach 1 per μm at 3.43 eV, which is 0.47 eV above its band gap of 2.96 eV; the spread between polarisations would be 0.49 eV; the index at 589 nm would be 2.38; the Abbe number would be 13.5; a film's efficiency would be 2.2%."]}, "run_times": {"this_property": ["r²SCAN single point, 2 runs (9 atoms): 8 s (36 k-points) and 12 s (150 k-points) on 4 vCPUs (Intel Xeon).", "r²SCAN single point with band energies, 3 runs (9 atoms, 36 k-points): from 7 s (bands at 6 k-points) to 16 s (bands at 48 k-points) on 4 vCPUs (Intel Xeon), summing to 33 s.", "HSE06 single point with band energies (9 atoms, 36 k-points, bands at 3 k-points): 27 s on 16 vCPUs (Intel Xeon).", "r²SCAN+SOC single point with band energies (9 atoms, 36 k-points, with a search for the band edges over many further k-points): 9 s on 16 vCPUs (Intel Xeon).", "r²SCAN+SOC single point with independent-particle optics (9 atoms, 80 k-points, 5,120-point k-mesh for the optics, 188 bands): 9.0 min on 16 vCPUs (Intel Xeon).", "r²SCAN single point with independent-particle optics (9 atoms, 80 k-points, 5,120-point k-mesh for the optics, 94 bands): 53 s on 16 vCPUs (Intel Xeon).", "r²SCAN single point with independent-particle optics (9 atoms, 80 k-points, 94 bands, k·p interpolation between the k-points): 21 s on 4 vCPUs (Intel Xeon).", "Together these used 2.9 vCPU-hours."]}}